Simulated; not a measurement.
{"formula": "C14H11NO2S", "space_group": "P-1", "property": "band gap", "method": {"name": "HSE06, without phonons or spin–orbit coupling, but for the values that name the coupling", "program": "dft", "known_error": "In our tests on crystals of molecules or rare-gas atoms, HSE06's gap was 2 to 4.6 eV narrower than our G₀W₀'s and 3.8 narrower than one measured band gap, though 0.3 above one edge of absorption."}, "notes": ["Coordinates of k are in the reciprocal axes of the conventional cell."], "values": {"band_gap_eV": 4.59, "gap_type": "indirect, but nearly direct", "valence_top_at": "zone-boundary point k = (0.5, 0.5, −0.5)", "conduction_bottom_at": "zone-boundary point k = (0.5, 0, 0)", "least_direct_gap_eV": 4.6, "least_direct_gap_at": "zone-boundary point k = (0.5, 0.5, −0.5)", "band_gap_with_spin_orbit_eV": 4.59}, "structure": {"cell": {"a": 8.018, "b": 9.448, "c": 9.548, "alpha": 117.42, "beta": 113.32, "gamma": 92.18}, "sites": [["C", "2i", 0.01, 0.0435, 0.222], ["C", "2i", 0.038, 0.8279, 0.8056], ["C", "2i", 0.0941, 0.2888, 0.2141], ["C", "2i", 0.1239, 0.3207, 0.7169], ["C", "2i", 0.128, 0.3772, 0.8814], ["C", "2i", 0.1932, 0.028, 0.2701], ["C", "2i", 0.2324, 0.4206, 0.6967], ["C", "2i", 0.2418, 0.5331, 0.0254], ["C", "2i", 0.2772, 0.2735, 0.2602], ["C", "2i", 0.3226, 0.1447, 0.2879], ["C", "2i", 0.3476, 0.577, 0.8414], ["C", "2i", 0.3524, 0.6328, 0.0063], ["C", "2i", 0.4411, 0.3846, 0.2924], ["C", "2i", 0.4644, 0.685, 0.822], ["H", "2i", 0.0334, 0.2001, 0.6034], ["H", "2i", 0.0555, 0.3908, 0.1971], ["H", "2i", 0.0963, 0.0421, 0.7905], ["H", "2i", 0.0405, 0.3014, 0.8972], ["H", "2i", 0.1811, 0.8179, 0.841], ["H", "2i", 0.2247, 0.3784, 0.5672], ["H", "2i", 0.2351, 0.9323, 0.2983], ["H", "2i", 0.2439, 0.579, 0.1532], ["H", "2i", 0.4427, 0.7538, 0.1188], ["H", "2i", 0.4548, 0.5167, 0.3561], ["H", "2i", 0.4664, 0.1887, 0.0655], ["O", "2i", 0.3459, 0.7848, 0.4484], ["O", "2i", 0.3884, 0.9686, 0.7524], ["N", "2i", 0.3832, 0.663, 0.6408], ["S", "2i", 0.4336, 0.8334, 0.6335]], "relaxed_in": "r²SCAN+rVV10", "starting_structure": "a measured one from the Crystallography Open Database"}, "ground_state": {"method": "r²SCAN+rVV10", "program": "dft", "energy_above_hull_meV_per_atom": 263, "band_gap_eV": 3.85, "magnetic_order": "none"}, "notes_on_the_results": {"notes": ["Spin–orbit coupling doesn't change the gap in r²SCAN on this structure, and so is taken not to change HSE06's.", "The remaining notes are on the crystal's structure and ground state.", "Its volume ends 7% smaller than in the measured structure from which it began. The calculation leaves out thermal and zero-point expansion."]}, "run_times": {"this_property": ["HSE06 single point with band energies (58 atoms, 12 k-points, bands at 10 k-points): 59 s on 16 vCPUs (Intel Xeon).", "r²SCAN single point, 2 runs (58 atoms): 12 s (3×3×3 k-mesh) and 37 s (80 k-points) on 16 vCPUs (Intel Xeon).", "r²SCAN single point with band energies, 3 runs (58 atoms, 3×3×3 k-mesh): from 14 s (bands at 108 k-points) to 32 s (bands at 76 k-points) on 16 vCPUs, summing to 61 s.", "r²SCAN+SOC single point with band energies (58 atoms, 3×3×3 k-mesh, with a search for the band edges over many further k-points): 17 s on 16 vCPUs (AMD EPYC).", "Together these used 50 vCPU-minutes.", "Of these, the runs added for a study of the band edges with spin–orbit coupling (methods run: r²SCAN, r²SCAN+SOC) used 34 vCPU-minutes.", "A calculation may also rest on runs that weren't added for it."]}}